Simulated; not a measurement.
{"material": "amorphous Zn₅₃Sn₃₄W₁₃ oxide", "nominal_atomic_percent": {"O": 61.54, "Sn": 13.08, "W": 5.0, "Zn": 20.38}, "how_its_cells_were_made": "The learned potential PET-MAD-S 1.6 cooled 6 melts of about 100 atoms (starting temperature 2900 to 3900 K) at 64 to 85 K/ps, with its pressure corrected to DFT's, to 45% of their starting temperature, and then to 300 K in a few ps. VASP, in r²SCAN+rVV10 without spin, then relaxed each glass's atoms and volume at 0 K. Springs kept the hot anions from pairing. So fast a quench leaves more disorder than a real glass has, and the composition may really crystallise or unmix.", "cell": "Number 1 of 6. One cell's values scatter about the glass's.", "atoms_in_the_cell": {"O": 61, "Sn": 13, "W": 5, "Zn": 20}, "structure": {"method": "A learned potential's quench, last relaxed in r²SCAN+rVV10 by our DFT code.", "cubic_cell_side_angstrom": 10.821, "positions_angstrom": {"O": [[6.3, 9.45, 3.62], [9.43, 10.28, 4.64], [1.98, 8.69, 4.13], [9.7, 5.52, 0.86], [6.39, 3.92, 8.76], [4.97, 10.23, 1.31], [4.25, 8.66, 5.47], [4.28, 6.26, 7.78], [6.89, 10.15, 10.05], [10.24, 4.61, 6.0], [6.7, 1.4, 8.0], [6.93, 5.77, 3.49], [1.57, 1.54, 8.23], [1.23, 0.39, 5.8], [9.27, 1.15, 9.27], [1.96, 1.5, 10.82], [3.63, 6.7, 10.29], [0.98, 10.3, 2.26], [0.54, 10.31, 9.5], [2.77, 9.87, 8.15], [10.11, 9.6, 7.32], [3.83, 3.71, 9.18], [0.48, 7.6, 10.66], [7.09, 5.99, 6.51], [7.66, 3.43, 5.34], [7.61, 9.16, 6.75], [4.34, 7.5, 2.88], [5.19, 4.93, 0.74], [2.69, 9.63, 0.02], [7.47, 7.68, 1.23], [9.62, 1.84, 6.68], [6.5, 1.33, 2.82], [4.16, 0.96, 9.43], [9.01, 8.71, 10.03], [10.09, 8.25, 2.4], [5.22, 3.65, 3.66], [9.08, 4.04, 8.98], [3.87, 0.26, 3.94], [6.73, 2.14, 0.1], [9.79, 6.73, 8.08], [4.19, 2.33, 1.58], [1.77, 1.8, 3.2], [1.52, 7.5, 8.12], [4.99, 3.86, 6.49], [2.07, 6.41, 5.41], [1.43, 4.61, 10.68], [1.76, 6.84, 2.15], [9.39, 0.53, 1.41], [6.65, 6.65, 9.25], [5.24, 8.95, 7.99], [7.85, 3.68, 2.07], [4.41, 5.96, 5.01], [10.69, 3.1, 1.27], [8.18, 7.89, 4.45], [2.65, 4.47, 2.28], [4.17, 1.23, 6.63], [2.57, 3.45, 5.3], [9.9, 2.48, 3.91], [1.66, 4.9, 7.68], [10.46, 5.4, 3.42], [10.51, 7.66, 5.55]], "Sn": [[3.29, 4.98, 6.49], [7.81, 2.54, 9.25], [3.32, 3.01, 3.43], [0.75, 4.97, 1.81], [5.08, 5.36, 9.55], [9.41, 7.45, 0.75], [4.98, 2.46, 7.99], [6.19, 4.86, 5.09], [10.71, 8.43, 8.91], [1.82, 10.77, 4.01], [0.45, 6.24, 6.78], [10.7, 0.61, 7.85], [5.97, 3.3, 1.71]], "W": [[2.46, 0.11, 9.66], [9.41, 3.13, 5.46], [9.01, 8.86, 5.63], [5.39, 10.78, 2.93], [3.41, 7.53, 4.43]], "Zn": [[8.11, 5.62, 8.2], [10.4, 3.98, 10.31], [1.47, 8.6, 1.27], [1.89, 6.02, 9.5], [6.75, 10.25, 8.1], [8.64, 5.26, 2.78], [0.34, 7.23, 3.7], [8.73, 10.62, 10.6], [2.33, 1.87, 6.44], [3.65, 6.15, 1.45], [4.19, 10.17, 6.84], [6.05, 7.38, 7.27], [6.72, 7.61, 3.02], [2.96, 3.18, 0.07], [6.83, 8.26, 10.3], [9.77, 10.09, 2.73], [3.53, 8.02, 8.64], [5.58, 0.58, 10.7], [0.75, 1.35, 1.48], [9.02, 2.27, 2.03]]}}, "density": {"method": "The volume that VASP's r²SCAN+rVV10 gave after the learned potential's quench.", "known_error": "It was 4% from the measured density (root mean square) in 45 oxide glasses and dense films.", "g_per_cm3": 6.22}, "thermal_conductivity": {"method": "Calculated by the harmonic theory of Allen and Feldman, in r²SCAN+rVV10 without spin, by our plane-wave PAW DFT code. That relaxed the cell's atoms again at its volume, to 0.003 eV/Å, and found its force constants by perturbation theory, at 500 eV and Γ. They were interpolated to 4×4×4 wavevectors, with the long-ranged forces of the Born charges. A mode's diffusivity sums its couplings to the others by the heat flux, and we gave that sum's delta function a Gaussian's standard deviation of 0.99 meV, which is four spacings of the lower half of the modes. The modes have Bose–Einstein statistics, and the structure is frozen at every temperature. Anharmonicity, the long free paths of sound waves, any electrons' heat and a film's interfaces are left out.", "known_error": "It usually reads low, and it failed its check on films. For about 55 bulk oxide glasses at room temperature, it gave a median 0.8 of the measured value, and 0.65 to 1.1 for eight in ten. About a quarter of those were measured as diffusivities, which we multiplied by our own heat capacities. For 19 oxide and nitride films the median was 0.8 too, but that range was 0.5 to 1.6, and it predicted the changes between one laboratory's films no better than assuming none. In–Zn and In–Ga–Zn oxides read 0.45 to 0.75, and no oxide of Hf or Zr could be checked. Other temperatures are nearly unchecked, and the cold values can be much lower still, as Si₃N₄'s was at 100 K.", "at_300_k_w_per_m_k": 0.689, "along_x_y_and_z_at_300_k_w_per_m_k": [0.657, 0.766, 0.644], "by_temperature_w_per_m_k": {"100 K": 0.404, "150 K": 0.521, "200 K": 0.599, "250 K": 0.652, "300 K": 0.689, "400 K": 0.735, "500 K": 0.76, "600 K": 0.775}}, "dielectric_response": {"method": "Perturbation theory in r²SCAN+rVV10 by our DFT code, on a shifted 2×2×2 mesh, with the ions' part from the harmonic modes at Γ. One soft mode can dominate that part in a cell.", "known_error": "These weren't themselves checked against measurements. In 356 oxide cells both constants were a median 2% above those of a method in VASP, whose static constant erred by about 25% against measured oxides. That one was 1.6 to 1.8 times too high for five of nine films with much La or Zr, and only 0.4 to 0.6 of the four highest measured constants, those of Nb₂O₅, SrTa₂O₆, LaLuO₃ and a bismuth borate.", "electronic_dielectric_constant": 4.08, "static_dielectric_constant": 13.8, "mean_born_charges_e": {"O": -2.01, "Sn": 4.05, "W": 5.09, "Zn": 2.21}}, "run_times": ["r²SCAN+rVV10 relaxation, perturbation theory with a field and Allen–Feldman sums in our DFT code (99 atoms): 640 s on 16 vCPUs (AMD EPYC)."]}